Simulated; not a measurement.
{"material": "amorphous SiO₂/largely crystalline HfO₂ with an oxide layer of 75% Gd and 25% Zr", "family": "dipole layers between amorphous silica and largely crystalline hafnia", "design": {"dopant": "Zr", "codopant": "Gd", "share": 75}, "added_cations_1e14_per_cm2": {"Gd": 5.44, "Zr": 1.81}, "method": "Learned potentials made this structure. NEP89 quenched the two films, and PET-MAD relaxed them, and then, with every mass set to 25 u, melted the middle of the stack at 5000 K, held it at 3200 K for 4.5 ps, cooled it to 1400 K in 9 ps and then to 100 K, and relaxed it. r²SCAN in VASP at 420 eV (PAW, Γ point, dipole correction) then relaxed it for up to 12 steps, towards 0.12 eV/Å. Atoms tagged 0 stayed where the potentials put them, and those tagged 2 moved as one body. A threshold shift is the vacuum step of a blank, which is the same stack with a layer of HfO₂, less this stack's. The learned potential is poor for open 4f shells, so it melted Y in place of Gd, and only the DFT relaxation tells the two apart. There Gd is trivalent, with its 4f electrons held in the core, so their levels are left out of the gap. Our DFT code has no PAW file of Eu, Gd or Yb with 4f in the core, so VASP calculated these cells. The undoped ones are our DFT code's.", "check_against_measurements": "This method missed its check: for six elements, differences between mean shifts were 0.32 V off, where 0.25 was allowed and predicting no change gives 0.44. That supports a large change's direction, and not its size. The other quantities are unchecked. Measured with Gd alone, in other stacks: about −0.35 V from a cap of unknown dose, though +0.11 V without the gate's silicon overlayer (Caraveo-Frescas et al., Applied Physics Letters, 2012). No measured shift was compared for Zr.", "limits": "There is no silicon channel, gate metal or fixed charge, and the layer was put at the interface by hand. The potentials have no explicit long-range electrostatics. PET-MAD's energies favour large dipoles more than r²SCAN's do, so it probably exaggerates differences between layers. The slab's free faces can set its gap. The melt's height is fixed by an assumed volume for each oxide, which the added thickness mostly repeats.", "note": "This is one small glass. Its step scatters from glass to glass by 0.6 to 1.2 V, depending on the layer, so only the mean of many is a prediction. A state's shares are of its weight inside VASP's PAW spheres, and another division would give other shares.", "zero_of_the_shifts": "The blank only adds HfO₂ to HfO₂, which should shift nothing, yet its vacuum step lies 0.26 ± 0.05 V from that of the stack with no layer, for an unknown cause. So the zero of these shifts is unsure by about that much, and those from the blank were mostly more negative than the measured ones. This layer's mean shift is negative from the blank and positive from the stack with no layer, so the calculation doesn't show which way it moves a threshold.", "threshold_shift_of_all_cells_V": {"mean": -0.244, "standard_error": 0.07, "cells": 128, "mean_from_the_stack_with_no_layer": 0.021}, "r2SCAN": {"vacuum_step_hafnia_less_silica_eV": -1.108, "slab_gap_eV": 4.381, "highest_filled_state_shares": {"O": 0.98, "Si": 0.0, "Hf": 0.0, "Gd": 0.02, "Zr": 0.0}, "lowest_empty_state_shares": {"O": 0.2, "Si": 0.01, "Hf": 0.57, "Gd": 0.18, "Zr": 0.04}, "threshold_shift_V": 0.11, "largest_force_left_eV_per_angstrom": 0.591, "dopants": {"Gd": {"effective_coordination_number": 4.87, "oxygen_bond_angstrom": 2.249, "share_of_its_oxygens_on_Si": 0.3, "share_of_its_oxygens_on_Hf": 0.57}, "Zr": {"effective_coordination_number": 4.44, "oxygen_bond_angstrom": 2.038, "share_of_its_oxygens_on_Si": 0.33, "share_of_its_oxygens_on_Hf": 0.56}}, "Si_O_Si_bridges": 44, "oxygens_on_one_Si": 8, "O_O_bonds": 0}, "structure_from_the_learned_potentials": {"cell_angstrom": [10.5, 10.5, 30.0], "elements": "O O Si Si Si Si O Si O O O Si O O O O O O O O Si Si Si Si O O O O O O O Si O O O O O O Si O Si O O O Si Si Si Si O O Si Si Si O O O Si O O O O O O Si Si Si O O O O O O Hf O O O Hf O Hf O O Hf Hf O Hf O O O O Hf O Hf Hf O O O O O O O O O O O O O O O O Hf O O Hf Hf O Hf O O O O Hf Hf Hf O Hf Hf Hf Hf O O O O O O Hf O O O O Hf Hf O O Hf O O O Gd O O O Gd Zr Gd O O O Gd Gd O Gd Zr O O O", "tags": "010000111110011101010010010000100010011011011011111011111011000100110000112111222221222122211122112221212111111212222112121212211211222112112121111111111111111111111", "positions_angstrom": [[1.488, 1.186, 7.266], [3.75, 1.448, 10.25], [5.208, 3.607, 6.61], [2.001, 6.512, 8.831], [0.108, 1.765, 7.961], [2.524, 10.424, 7.04], [10.043, 3.235, 12.083], [9.442, 10.377, 12.422], [4.278, 3.307, 11.993], [6.567, 1.714, 15.007], [7.102, 3.115, 12.705], [10.142, 4.735, 8.26], [2.964, 9.984, 8.559], [8.983, 7.405, 10.172], [4.584, 9.486, 10.462], [5.775, 10.22, 12.754], [0.076, 7.246, 5.467], [4.448, 5.262, 10.201], [6.92, 10.474, 6.479], [8.682, 3.054, 14.716], [5.449, 0.636, 6.813], [6.545, 5.991, 6.752], [4.252, 4.896, 11.77], [3.738, 6.014, 6.475], [5.057, 3.62, 8.227], [6.721, 4.079, 10.347], [7.717, 6.801, 5.996], [5.443, 2.107, 6.133], [2.614, 6.814, 5.642], [1.752, 9.341, 6.108], [2.167, 7.144, 10.304], [5.653, 4.68, 9.29], [9.348, 0.839, 7.451], [1.266, 7.563, 7.835], [8.437, 0.875, 13.229], [9.539, 5.99, 7.44], [3.376, 6.123, 8.06], [2.072, 7.702, 13.022], [9.354, 5.945, 10.778], [9.103, 8.836, 6.582], [7.636, 2.107, 13.836], [0.077, 1.864, 9.593], [10.342, 3.314, 7.48], [8.814, 9.997, 10.972], [6.94, 4.482, 11.9], [9.23, 7.217, 6.396], [3.267, 2.088, 11.656], [5.447, 9.019, 11.758], [2.792, 5.423, 12.218], [9.298, 4.765, 9.675], [0.372, 2.147, 11.185], [4.172, 0.146, 9.438], [3.557, 7.852, 13.826], [8.254, 5.531, 11.973], [0.209, 6.181, 11.712], [2.147, 7.824, 17.148], [1.808, 6.666, 11.815], [7.96, 9.428, 8.676], [1.851, 2.771, 11.28], [0.254, 0.754, 12.008], [6.523, 4.466, 6.184], [3.907, 4.44, 6.047], [3.986, 0.092, 6.293], [8.095, 8.811, 10.175], [1.427, 7.761, 6.218], [8.323, 10.082, 7.249], [5.674, 5.322, 12.474], [3.752, 6.634, 14.899], [5.176, 6.732, 6.285], [1.083, 5.178, 8.871], [6.45, 5.825, 8.402], [5.37, 0.556, 8.432], [7.556, 1.786, 20.356], [9.392, 2.885, 20.332], [7.546, 4.308, 22.711], [0.511, 5.636, 18.952], [5.786, 9.685, 19.225], [9.31, 5.712, 20.903], [7.546, 8.089, 24.09], [0.551, 6.842, 22.509], [4.046, 4.314, 22.721], [5.797, 5.424, 22.994], [4.044, 8.092, 24.096], [9.405, 8.176, 20.193], [5.796, 0.18, 23.003], [0.546, 4.313, 22.72], [9.296, 1.543, 24.483], [5.852, 0.423, 20.869], [2.295, 1.548, 24.49], [4.046, 2.844, 24.114], [5.796, 1.545, 24.48], [0.55, 7.034, 20.471], [3.976, 7.186, 20.421], [4.367, 8.295, 18.44], [2.296, 9.24, 24.527], [2.296, 3.992, 24.533], [9.123, 4.687, 17.136], [9.513, 0.99, 16.892], [9.292, 3.988, 24.532], [0.549, 9.567, 22.71], [4.038, 1.595, 22.527], [4.096, 0.326, 18.912], [2.295, 6.798, 24.474], [4.617, 7.85, 12.554], [7.545, 1.59, 22.525], [0.779, 0.092, 18.754], [4.052, 3.245, 18.833], [5.726, 5.731, 20.844], [2.23, 2.935, 20.597], [9.22, 4.497, 19.164], [7.31, 0.557, 18.667], [4.034, 6.843, 22.51], [7.57, 7.208, 20.435], [0.548, 8.09, 24.095], [5.798, 9.236, 24.522], [2.296, 0.186, 23.008], [7.546, 9.563, 22.704], [3.921, 5.77, 19.041], [7.468, 7.157, 14.982], [4.044, 9.567, 22.71], [0.917, 1.586, 16.914], [0.546, 2.843, 24.115], [3.996, 1.794, 20.389], [9.297, 6.793, 24.462], [2.558, 9.508, 18.216], [9.296, 5.424, 22.994], [2.296, 5.43, 22.999], [5.701, 4.496, 19.191], [5.751, 8.274, 20.7], [5.799, 3.99, 24.533], [9.58, 7.804, 17.18], [7.425, 3.243, 18.714], [5.794, 6.796, 24.461], [0.548, 1.595, 22.528], [7.546, 2.841, 24.111], [2.268, 5.71, 20.885], [9.281, 0.446, 20.79], [9.295, 9.233, 24.52], [7.255, 8.352, 18.604], [0.624, 1.52, 20.356], [9.298, 0.18, 23.003], [2.173, 8.204, 20.017], [7.544, 6.837, 22.506], [2.329, 4.368, 19.145], [3.189, 1.176, 12.937], [5.808, 2.927, 20.608], [10.402, 5.644, 14.583], [7.931, 2.415, 16.77], [7.568, 5.723, 19.11], [9.702, 9.065, 13.265], [2.419, 5.077, 17.098], [8.971, 7.148, 13.665], [10.434, 3.746, 14.01], [0.515, 6.265, 16.707], [2.422, 0.347, 16.707], [3.7, 9.185, 14.681], [6.786, 8.361, 11.033], [4.584, 0.513, 14.312], [7.614, 6.645, 16.973], [0.994, 2.718, 15.261], [9.188, 9.618, 18.411], [3.825, 6.48, 16.907], [2.318, 0.468, 20.93], [5.65, 5.483, 17.241], [0.868, 2.866, 18.473]]}, "structure_after_r2SCAN": {"cell_angstrom": [10.5, 10.5, 30.0], "elements": "O O Si Si Si Si O Si O O O Si O O O O O O O O Si Si Si Si O O O O O O O Si O O O O O O Si O Si O O O Si Si Si Si O O Si Si Si O O O Si O O O O O O Si Si Si O O O O O O Hf O O O Hf O Hf O O Hf Hf O Hf O O O O Hf O Hf Hf O O O O O O O O O O O O O O O O Hf O O Hf Hf O Hf O O O O Hf Hf Hf O Hf Hf Hf Hf O O O O O O Hf O O O O Hf Hf O O Hf O O O Gd O O O Gd Zr Gd O O O Gd Gd O Gd Zr O O O", "tags": "010000111110011101010010010000100010011011011011111011111011000100110000112111222221222122211122112221212111111212222112121212211211222112112121111111111111111111111", "positions_angstrom": [[1.488, 1.186, 7.266], [3.706, 1.446, 10.238], [5.208, 3.607, 6.61], [2.001, 6.512, 8.831], [0.108, 1.765, 7.961], [2.524, 10.424, 7.04], [9.997, 3.236, 11.979], [9.516, 10.355, 12.41], [4.284, 3.25, 12.039], [6.682, 1.591, 14.982], [7.096, 3.155, 12.754], [10.142, 4.735, 8.26], [2.964, 9.984, 8.559], [8.956, 7.333, 10.106], [4.616, 9.502, 10.456], [5.756, 10.15, 12.808], [0.076, 7.246, 5.467], [4.427, 5.212, 10.201], [6.92, 10.474, 6.479], [8.829, 2.912, 14.618], [5.449, 0.636, 6.813], [6.545, 5.991, 6.752], [4.238, 4.834, 11.771], [3.738, 6.014, 6.475], [5.057, 3.62, 8.227], [6.72, 4.074, 10.349], [7.717, 6.801, 5.996], [5.443, 2.107, 6.133], [2.614, 6.814, 5.642], [1.752, 9.341, 6.108], [2.179, 7.138, 10.301], [5.653, 4.68, 9.29], [9.348, 0.839, 7.451], [1.266, 7.563, 7.835], [8.384, 0.858, 13.005], [9.539, 5.99, 7.44], [3.376, 6.123, 8.06], [2.097, 7.626, 13.026], [9.337, 5.895, 10.742], [9.103, 8.836, 6.582], [7.676, 2.057, 13.766], [0.127, 1.847, 9.584], [10.342, 3.314, 7.48], [8.989, 9.816, 10.976], [6.933, 4.488, 11.903], [9.23, 7.217, 6.396], [3.277, 2.033, 11.682], [5.465, 9.004, 11.746], [2.757, 5.351, 12.177], [9.288, 4.713, 9.653], [0.392, 2.146, 11.162], [4.172, 0.146, 9.438], [3.628, 7.722, 13.758], [8.253, 5.519, 11.949], [0.202, 6.178, 11.654], [2.482, 7.738, 17.016], [1.81, 6.621, 11.792], [7.96, 9.428, 8.676], [1.86, 2.765, 11.384], [0.293, 0.767, 11.997], [6.523, 4.466, 6.184], [3.907, 4.44, 6.047], [3.986, 0.092, 6.293], [8.126, 8.762, 10.146], [1.427, 7.761, 6.218], [8.323, 10.082, 7.249], [5.65, 5.309, 12.454], [3.856, 6.413, 14.708], [5.176, 6.732, 6.285], [1.083, 5.178, 8.871], [6.45, 5.825, 8.402], [5.37, 0.556, 8.432], [7.897, 1.777, 20.169], [9.748, 2.862, 20.118], [7.884, 4.33, 22.5], [0.852, 5.577, 18.783], [6.118, 9.66, 19.047], [9.651, 5.71, 20.712], [7.884, 8.111, 23.879], [0.889, 6.864, 22.298], [4.384, 4.336, 22.51], [6.135, 5.446, 22.783], [4.382, 8.114, 23.885], [9.78, 8.12, 19.945], [6.134, 0.202, 22.792], [0.884, 4.335, 22.509], [9.634, 1.565, 24.272], [6.215, 0.411, 20.668], [2.633, 1.57, 24.279], [4.384, 2.866, 23.903], [6.134, 1.567, 24.27], [0.918, 6.996, 20.269], [4.329, 7.165, 20.217], [4.733, 8.271, 18.242], [2.634, 9.262, 24.316], [2.634, 4.014, 24.322], [9.452, 4.742, 16.994], [9.86, 0.92, 16.732], [9.63, 4.01, 24.321], [0.887, 9.589, 22.5], [4.376, 1.617, 22.316], [4.436, 0.285, 18.738], [2.633, 6.82, 24.263], [4.611, 7.791, 12.44], [7.883, 1.612, 22.314], [1.174, 0.038, 18.522], [4.382, 3.208, 18.668], [6.033, 5.727, 20.656], [2.564, 2.913, 20.419], [9.527, 4.497, 19.0], [7.613, 0.562, 18.436], [4.372, 6.865, 22.299], [7.928, 7.21, 20.24], [0.886, 8.112, 23.884], [6.136, 9.258, 24.311], [2.634, 0.208, 22.797], [7.884, 9.585, 22.493], [4.242, 5.733, 18.861], [7.574, 7.084, 14.802], [4.382, 9.589, 22.5], [1.259, 1.515, 16.742], [0.884, 2.865, 23.904], [4.327, 1.775, 20.194], [9.635, 6.815, 24.251], [2.928, 9.452, 17.993], [9.634, 5.446, 22.783], [2.634, 5.452, 22.788], [6.018, 4.468, 19.024], [6.093, 8.261, 20.511], [6.137, 4.012, 24.322], [9.88, 7.762, 16.924], [7.763, 3.24, 18.582], [6.132, 6.818, 24.25], [0.886, 1.617, 22.317], [7.884, 2.863, 23.9], [2.606, 5.7, 20.694], [9.618, 0.435, 20.57], [9.633, 9.255, 24.309], [7.594, 8.332, 18.437], [0.975, 1.5, 20.145], [9.636, 0.202, 22.792], [2.526, 8.173, 19.797], [7.882, 6.858, 22.296], [2.658, 4.331, 18.965], [3.212, 1.019, 12.892], [6.138, 2.905, 20.422], [10.518, 5.575, 14.423], [8.142, 2.21, 16.686], [7.871, 5.705, 18.962], [9.873, 9.2, 13.444], [2.752, 4.965, 16.94], [9.14, 7.206, 13.538], [10.552, 3.681, 13.888], [0.822, 6.177, 16.495], [2.829, 0.326, 16.476], [3.826, 8.974, 14.714], [6.82, 8.378, 11.026], [4.538, 0.435, 14.417], [7.894, 6.598, 16.783], [1.159, 2.679, 15.129], [9.535, 9.584, 18.174], [4.135, 6.371, 16.704], [2.653, 0.459, 20.729], [5.95, 5.38, 17.076], [1.249, 2.775, 18.29]]}, "run_times": ["melt and quench of 2 cells with the learned potential PET-MAD, 64 runs (165 atoms): 2,067 to 12,737 s each on 4 vCPUs (AMD EPYC, Intel Xeon).", "r²SCAN relaxation in VASP, 128 runs (165 atoms): 1,001 to 4,158 s each on 16 vCPUs (AMD EPYC, Intel Xeon).", "HSE06 single point in VASP, 4 runs (165 atoms): 1,374 to 1,859 s each on 16 vCPUs (AMD EPYC, Intel Xeon)."]}